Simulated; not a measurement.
{"conductor": "IrSi (MnP type)", "space_group": "Pnma (62)", "shape": "a free-standing wire along [010]", "atoms_in_the_bare_cut's_repeat": "Ir2Si2", "nominal_diameter_nm_at_r²SCAN's_lattice": 0.47, "series": ["The wires of IrSi (MnP type) along [010]"], "about": "The ballistic conductance counts the channels that are open along the current, with the atoms at rest. It's the most that this perfect periodic structure could pass, with ideal contacts, and isn't a resistivity: a real line conducts far less once it's longer than a mean free path, and roughness can scatter its surface's states most.", "method": "Plane-wave PAW DFT in VASP, in r²SCAN, PBEsol, RPBE and PBEsol+SOC, at 450 eV, with the datasets Si and Ir, about 11 Å of vacuum and no dipole correction. The structure is r²SCAN's, and in PBEsol and RPBE it's scaled evenly to that method's own bulk volume, without being relaxed again. PBEsol+SOC adds spin–orbit coupling to PBEsol's converged potential, without further self-consistency. The self-consistent run, which gives the work function, has a Gaussian smearing of 0.06 eV, and k-points that span 60 Å or more. In its fixed potential we took the bands and their slopes at 65 k-points in r²SCAN, on a mesh that is 10 times as fine near the Fermi level. Our own script then continued each level linearly across its cell of that mesh, found the chemical potential at 300 K, and averaged the number of open channels over the electrons' energies. The bulk's values are calculated likewise, along the same direction. The nominal diameter and cross-section are those of a cylinder that holds the conductor's atoms at the bulk's mean volume for an atom. The excess energy is at 0 K, over as much of the bulk crystal as its atoms make. 1 fΩ m² is 10⁻¹⁵ Ω m², and one quantum is 77.5 µS.", "structure_found_by": "Of the round cuts of about this diameter through the crystal, we took the one that breaks the fewest bonds for its girth and keeps near the formula, by a count of bonds and not by DFT. It keeps r²SCAN's bulk lattice along its axis, in the shortest repeat. PBEsol relaxed all its atoms, both as cut and from a shaken start with no symmetry. The shaken one ended no lower, to within 4 meV, so r²SCAN then relaxed the other. Longer repeats and other packings weren't searched, so it needn't be the lowest form, and a real wire might reconstruct or break up. r²SCAN's relaxation has 0.1 eV of smearing, and k-points that span 80 Å or more. With those it also tried a start with parallel moments and one with mixed signs. No moment of 0.1 μB stayed that lowers the cell by 3 meV, so the final runs start with no spin. r²SCAN was also searched again with its final run's settings, from parallel and mixed moments, and the lowest settled state is taken if it's over 3 meV lower, in that method alone and with no further relaxation.", "tests": "Our sums gave free electrons' exact conductance within 1% in one, two and three dimensions, but they can miscount at a node or a small gap, usually upwards, unless the mesh there is very fine. Several metals' bulk conductances are within about 1% of those that a second code, our DFT code, gave by another method, and CoSi's and CuAl2's within 3%. A finer mesh moved most tested bulks' by at most about 1%. In six wires, of Cu, Ru, Mo, NiAl, CoSi and NbAs, a cutoff of 600 eV, 5 Å more vacuum or denser k-points in the self-consistent run moved r²SCAN's conductance by at most 1.3%, its excess energy by 0.2% and its work function by 0.09 eV (2%). Two other settings matter more. ", "lab_check": "The conductance hasn't been checked against measurements. The work functions missed our check, on 24 clean faces of ten elements, in films of 1.5 nm or more, against Derry, Kern and Worth's recommended values (as arXiv:1902.07811 quotes them). On average r²SCAN's were 0.28 eV (5.9%) off, PBEsol's 0.20 eV (4.2%) and RPBE's 0.41 eV (8.7%), mostly too low, where our mark was 5%. Their changes between faces were 38 to 43% off, against a mark of 35%, though about 89% had the right sign.", "doubts": ["Some of these results are doubtful; see the notes after them."], "results": {"r²SCAN": {"ballistic_conductance_along": {"[010]": {"in_quanta_of_2e2_over_h": 1.28, "per_area_of_the_cross_section_per_fOhm_m2": 0.569, "the_bulk's_per_fOhm_m2": 0.681, "over_the_bulk's": 0.836, "quanta_with_the_chemical_potential_shifted_by_eV": {"-0.2": 0.693, "-0.1": 0.991, "+0.1": 1.95, "+0.2": 2.01}, "conductivity_over_the_bulk's_if_all_states_had_one_lifetime": 1.5}}, "density_of_states_at_the_chemical_potential_per_eV_and_atom_of_the_conductor": 0.357, "the_bulk's_density_of_states": 0.323, "work_function_eV": 4.06, "excess_energy_eV_per_atom": 1.712, "excess_energy_per_nominal_surface_J_m2": 2.28}, "PBEsol": {"lengths_scaled_by": 0.9965, "ballistic_conductance_along": {"[010]": {"in_quanta_of_2e2_over_h": 1.47, "per_area_of_the_cross_section_per_fOhm_m2": 0.658, "the_bulk's_per_fOhm_m2": 0.693, "over_the_bulk's": 0.95, "quanta_with_the_chemical_potential_shifted_by_eV": {"-0.2": 1.23, "-0.1": 1.03, "+0.1": 1.98, "+0.2": 2.01}, "conductivity_over_the_bulk's_if_all_states_had_one_lifetime": 1.46}}, "density_of_states_at_the_chemical_potential_per_eV_and_atom_of_the_conductor": 0.499, "the_bulk's_density_of_states": 0.352, "work_function_eV": 4.2, "excess_energy_eV_per_atom": 1.824, "excess_energy_per_nominal_surface_J_m2": 2.44}, "RPBE": {"lengths_scaled_by": 1.0094, "ballistic_conductance_along": {"[010]": {"in_quanta_of_2e2_over_h": 1.41, "per_area_of_the_cross_section_per_fOhm_m2": 0.615, "the_bulk's_per_fOhm_m2": 0.676, "over_the_bulk's": 0.91, "quanta_with_the_chemical_potential_shifted_by_eV": {"-0.2": 1.03, "-0.1": 1.02, "+0.1": 1.97, "+0.2": 2.01}, "conductivity_over_the_bulk's_if_all_states_had_one_lifetime": 1.49}}, "density_of_states_at_the_chemical_potential_per_eV_and_atom_of_the_conductor": 0.479, "the_bulk's_density_of_states": 0.371, "work_function_eV": 4.05, "excess_energy_eV_per_atom": 1.405, "excess_energy_per_nominal_surface_J_m2": 1.83}, "PBEsol+SOC": {"lengths_scaled_by": 0.9965, "ballistic_conductance_along": {"[010]": {"in_quanta_of_2e2_over_h": 1.71, "per_area_of_the_cross_section_per_fOhm_m2": 0.767, "the_bulk's_per_fOhm_m2": 0.68, "over_the_bulk's": 1.13, "quanta_with_the_chemical_potential_shifted_by_eV": {"-0.2": 1.47, "-0.1": 1.7, "+0.1": 1.99, "+0.2": 2.01}, "conductivity_over_the_bulk's_if_all_states_had_one_lifetime": 1.55}}, "density_of_states_at_the_chemical_potential_per_eV_and_atom_of_the_conductor": 0.606, "the_bulk's_density_of_states": 0.356}}, "agreement_on_the_conductance_per_area": {"[010]": {"range_across_methods_as_percent_of_their_mean": 30, "it_is": "above the bulk's in some methods, and below it in others"}}, "inside_the_wire": {"about": "In r²SCAN. The shares of the conductance along [010] weigh each state by its projections on the atoms' spheres, which favour d orbitals.", "a_bond_joins_atoms_of_the_ideal_cut_within_A": 2.89, "percent_of_the_bulk's_bonds_lost": 50, "mean_change_in_a_bond's_length_percent": -5.5, "widest_distance_across_between_nuclei_A": 3.3, "percent_of_atoms_that_lost_a_bond": 100, "percent_of_the_conductance_on_those": 100}, "structure_in_r²SCAN": {"repeat_A": [[3.2566, 0.0, 0.0]], "currents'_directions": {"[010]": [1.0, 0.0, 0.0]}, "atoms_A": [["Si", 0.814, 4.651, 5.955], ["Ir", 2.442, 3.68, 4.733], ["Si", 2.442, 2.699, 6.775], ["Ir", 0.814, 3.67, 7.998]]}, "notes_on_the_results": {"doubts": ["In r²SCAN the conductance changes by over half within 0.1 eV of the chemical potential, so a small error in the levels would move it much.", "In r²SCAN the chemical potential is over 0.05 eV from the self-consistent run's Fermi level, so that run's k-points or smearing may be too coarse, and the work function may be as far off."]}, "run_times": ["r²SCAN relaxation of a bulk crystal, in VASP, 2 runs (8 atoms): 68 to 396 s each on 16 vCPUs (AMD EPYC).", "r²SCAN bands of a bulk crystal, in VASP (8 atoms): 623 s on 32 vCPUs (AMD EPYC).", "PBEsol relaxation of a bulk crystal, in VASP, 2 runs (8 atoms): 51 to 245 s each on 16 vCPUs (AMD EPYC).", "PBEsol bands of a bulk crystal, in VASP (8 atoms): 391 s on 32 vCPUs (AMD EPYC).", "RPBE relaxation of a bulk crystal, in VASP, 2 runs (8 atoms): 37 to 242 s each on 16 vCPUs (AMD EPYC).", "RPBE bands of a bulk crystal, in VASP (8 atoms): 320 s on 32 vCPUs (AMD EPYC).", "PBEsol bands with spin–orbit coupling of a bulk crystal, in VASP (8 atoms): 1,345 s on 32 vCPUs (Intel Xeon).", "PBEsol relaxation of a wire, in VASP, 2 runs (4 atoms): 27 to 51 s each on 16 vCPUs (Intel Xeon).", "r²SCAN relaxation of a wire, in VASP (4 atoms): 55 s on 16 vCPUs (AMD EPYC).", "r²SCAN single point of a wire, in VASP, 4 runs (4 atoms): 112 to 202 s each on 16 vCPUs (AMD EPYC).", "r²SCAN bands of a wire, in VASP (4 atoms): 291 s on 16 vCPUs (AMD EPYC).", "r²SCAN single point of a bulk crystal, in VASP (8 atoms): 158 s on 16 vCPUs (AMD EPYC).", "PBEsol bands of a wire, in VASP (4 atoms): 86 s on 16 vCPUs (AMD EPYC).", "PBEsol single point of a bulk crystal, in VASP (8 atoms): 155 s on 16 vCPUs (AMD EPYC).", "RPBE bands of a wire, in VASP (4 atoms): 91 s on 16 vCPUs (AMD EPYC).", "RPBE single point of a bulk crystal, in VASP (8 atoms): 89 s on 16 vCPUs (Intel Xeon).", "PBEsol bands with spin–orbit coupling of a wire, in VASP (4 atoms): 398 s on 16 vCPUs (Intel Xeon)."]}